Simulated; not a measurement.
{"formula": "Dy3BeCrS7", "space_group": "P6_3", "property": "electronic permittivity and Born charges", "method": {"name": "HSE06 perturbation theory, with the ions held, on the structure from r²SCAN, in its magnetic order", "program": "our DFT code", "known_error": "In our tests of HSE06 on 15 magnetic insulators, beside four in which it gave no value or didn't finish, the electronic permittivity was typically 6% from the measured one, and no crystal's mean error was much over 10%, except in two compounds of Eu, whose values were 20 and 51% too high, but no tested crystal had 4f in the core."}, "notes": ["The indices and the reflectance, at normal incidence, hold well below the gap and above the vibrations, and the polarisability is by Clausius and Mossotti's relation. A single permittivity is a mean over directions, and the single index and the reflectance follow from the mean electronic permittivity. The principal indices are listed lowest first, and the birefringence is their spread.", "Tensors have x along a and y in the plane of a and b, and a Born tensor is that of the atom at its site's listed position, with a row for each direction of the field. An element's sites are numbered in the structure's order.", "The structure's stability wasn't tested in HSE06.", "The remaining notes are on the crystal's structure and ground state.", "Dy is calculated as trivalent, with its 4f electrons held in the core, so their moment and levels are left out. Its PAW file is pslibrary's, regenerated with an added f projector that was set by agreement with VASP.", "r²SCAN can choose the wrong magnetic order, or give one to a crystal that really has none."], "caution": "Some of these results are doubtful; see the notes after them.", "values": {"electronic_permittivity": 6.68, "refractive_index": 2.59, "principal_refractive_indices": [2.555, 2.555, 2.645], "birefringence": 0.09, "reflectance_below_the_gap": 0.195, "electronic_polarisability_Å3_per_formula_unit": 37.1, "electronic_permittivity_tensor": [[6.53, 0, 0], [0, 6.53, 0], [0, 0, 7.0]], "born_charges_e": [{"site": "Dy", "mean": 3.99, "tensor": [[3.54, -0.19, 0.21], [-0.1, 4.79, 0.63], [0.24, 0.24, 3.63]]}, {"site": "Be", "mean": 1.67, "tensor": [[1.47, 0.02, 0], [-0.02, 1.47, 0], [0, 0, 2.08]]}, {"site": "Cr", "mean": 2.17, "tensor": [[1.4, -0.02, 0], [0.02, 1.4, 0], [0, 0, 3.72]]}, {"site": "S1", "mean": -2.33, "tensor": [[-2.23, 0.02, 0], [-0.02, -2.23, 0], [0, 0, -2.52]]}, {"site": "S2", "mean": -2.12, "tensor": [[-1.78, 0.01, 0.1], [-0.08, -1.96, -0.56], [0.03, -0.34, -2.61]]}, {"site": "S3", "mean": -2.38, "tensor": [[-2.58, 0.22, 0.45], [0.24, -2.45, -0.07], [0.45, -0.17, -2.11]]}]}, "structure": {"cell": {"a": 9.552, "c": 6.016}, "sites": [["Dy", "6c", 0.1552, 0.3949, 0], ["Be", "2b", "1/3", "2/3", 0.4127], ["Cr", "2a", 0, 0, 0.3301], ["S", "2b", "1/3", "2/3", 0.7629], ["S", "6c", 0.096, 0.2275, 0.5863], ["S", "6c", 0.1005, 0.5785, 0.2788]], "relaxed_in": "r²SCAN", "starting_structure": "a calculated one from the Materials Project"}, "ground_state": {"method": "r²SCAN", "program": "our DFT code", "energy_above_hull_meV_per_atom": 43, "magnetic_order_without_4f_moments": "antiferromagnetic"}, "notes_on_the_results": {"notes": ["Where the gap without exact exchange is narrow or closed, as it is here, HSE06's electronic permittivity can be far off.", "The remaining notes are on the crystal's structure and ground state.", "Without a U, the gap in r²SCAN of a compound with moments on an open d shell can be several times too narrow."]}, "run_times": {"this_property": ["Our DFT code, HSE06 single point (24 atoms, 36 k-points, spin-polarised): 12 min on 16 vCPUs (AMD EPYC).", "Our DFT code, HSE06 DFPT permittivity and Born charges with their ground state (24 atoms, 36 k-points, spin-polarised): 5.4 h on 32 vCPUs (AMD EPYC).", "Together these used 174 vCPU-hours."]}}